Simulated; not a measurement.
{"formula": "W", "space_group": "Pm-3n", "property": "dilute substitutional solute", "of": {"solute": "Pd"}, "method": {"name": "r²SCAN supercell, relaxed in a fixed cell and corrected for its strain", "program": "dft", "known_error": "In pure non-magnetic metals, plain r²SCAN missed 22 measured heats of solution by 0.13 eV on average and up to 0.5, 32 changes of volume by 0.6 Å³ and up to 3.8, with transition metals' the worst, and 18 bindings with a vacancy by 0.07 eV and up to 0.2, and all three heats at saturation were 0.3 to 0.7 eV too high."}, "notes": ["One atom of Pd took the place of one of W in a supercell of 64 atoms that repeats every 10.1 Å, and the atoms were relaxed in the fixed cell. Each of two unlike sites was calculated.", "No site between the atoms was calculated. Each relaxation kept its starting symmetry, so a lower form with less would have been missed. Zero-point motion and the entropy of vibrations are left out.", "An element's sites are numbered in the order in which the structure lists them.", "The values leave out spin–orbit coupling.", "The remaining notes are on the crystal's structure and ground state.", "A real form can lie above another if it is made at high pressure or temperature. DFT can also misrank two forms, as r²SCAN puts rutile above anatase, and hcp Co above bcc."], "values": {"replaces": "W", "site": ["W", "2a", 0, 0, 0], "heat_of_solution_from_its_element_eV": 0.68, "the_same_with_the_replaced_atom_put_in_its_reference_form_eV": 0.57, "heat_of_solution_at_saturation_eV": null, "change_of_volume_Å3_per_solute_atom": -2.3, "strongest_binding_with_a_neighbouring_vacancy_eV": 0.37}, "structure": {"cell": {"a": 5.054}, "sites": [["W", "2a", 0, 0, 0], ["W", "6c", 0.25, 0, 0.5]], "relaxed_in": "r²SCAN", "starting_structure": "a calculated one from the Open Quantum Materials Database"}, "ground_state": {"method": "r²SCAN", "program": "dft", "energy_above_hull_meV_per_atom": 111, "magnetic_order": "none"}, "notes_on_the_results": {"notes": ["Its heat of solution on W1 is 0.57 eV, counted from fcc Pd (space group Fm-3m, ferromagnetic in r²SCAN, unlike the real metal; the moments lower it by about 10 meV per atom). It would be 1.38 eV on W2. At saturation the heat on W1 is 0.69 eV, with a chemical potential, counted from the element at 0 K, of −0.12 eV for Pd, in equilibrium with solid WPd₈ from Alexandria. That heat depends on how stable solid WPd₈ really is, for which only a predicted structure was used. The higher that is, the less dissolves. The heats in these notes put the replaced atom in its element's reference form, which by this method lies 110 meV per atom below the host. That lowers them by as much, or by more where a compound sets one. The heat at saturation isn't settled for this form of the host, and is only for information.", "Relaxing moves the nearest atoms: 12 W by under 0.01 Å on average. By the cell's stress and the host's bulk modulus, each atom of Pd would shrink the crystal by 2.3 Å³, or 15% of a mean atom's volume. The Pd has next to no moment.", "Its binding energy with a vacancy of W2 at 2.83 Å is 0.37 eV, so they attract. There the Pd, which is on W1, moves 0.01 Å away from the empty site. That is counted from the solute and the vacancy in cells of their own, with every cell corrected for its strain.", "The remaining notes are on the crystal's structure and ground state.", "The crystal lies 111 meV per atom above another structure of this formula, a measured one (COD 9006486) in space group Im-3m."]}, "run_times": {"this_property": ["Choice of a supercell: 2 s on 16 vCPUs (AMD EPYC).", "r²SCAN single point, 3 runs (8 atoms, 1,024 k-points): 7 to 11 s each on 4 vCPUs (AMD EPYC), summing to 27 s.", "r²SCAN single point, 9 runs: from 32 s (64 atoms, 3×3×3 k-mesh, spin-polarised) to 4.2 min (63 atoms, 128 k-points) on 16 vCPUs (AMD EPYC), summing to 18 min.", "r²SCAN relaxation in a fixed cell, 8 runs (3×3×3 k-mesh): from 21 s (64 atoms, 3 steps) to 2.1 min (63 atoms, 6 steps) on 16 vCPUs (AMD EPYC), summing to 8.7 min.", "Together these used 7.2 vCPU-hours.", "Its runs, timed or not, include those on the perfect crystal, but not any shared ones behind its elements' energies and its competing phases."]}}